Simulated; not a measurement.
{"formula": "LaGaO3", "space_group": "Pnma", "property": "the elastic constants, and the bulk, shear and Young's moduli", "method": {"name": "small strains, starting from the crystal as relaxed in LDA", "program": "our DFT code", "run_in": "LDA", "as_run": ["Our DFT code strained the relaxed crystal, in LDA."], "in_general": "The cell is strained slightly along each independent direction, its atoms are relaxed, and the elastic constants are read from the stresses, in the ground state's own method and magnetic order. The moduli are Hill's means for a dense polycrystal at 0 K. They say how a perfect crystal gives at first, and nothing of when it yields or breaks. Our DFT code, VASP or ABINIT gives the forces and stresses, and our own scripts fit the constants to them. Outside our DFT code they also relax the atoms, and they correct VASP's stress for its cutoff."}, "notes": ["Our DFT code strained the relaxed crystal, in LDA."], "values": {"bulk_modulus_in_GPa": 187, "shear_modulus_in_GPa": 86, "Young's_modulus_in_GPa": 224}, "structure": {"cell": {"a": 5.431, "b": 7.681, "c": 5.458}, "sites": [["La", "4c", 0.0228, 0.25, 0.4942], ["Ga", "4a", 0, 0, 0], ["O", "4c", -0.0092, 0.25, 0.9292], ["O", "8d", 0.2248, 0.5382, 0.7254]], "relaxed_in": "LDA", "starting_structure": "a measured one from the Crystallography Open Database"}, "notes_on_the_results": {"notes": ["Elastic constants in GPa (atoms relaxed under strains of about 1%, x along a and y in the plane of a and b): C₁₁ = 288, C₁₂ = 110, C₁₃ = 129, C₂₂ = 279, C₂₃ = 160, C₃₃ = 336, C₄₄ = 101, C₅₅ = 74.4, C₆₆ = 91.4.", "A polycrystal, by Hill's mean: bulk modulus 187 GPa, shear modulus 86.1 GPa, Young's modulus 224 GPa, Poisson's ratio 0.30."]}, "run_times": {"this_calculation": ["Our DFT code, LDA relaxation in a fixed cell for the elastic constants, 7 runs (20 atoms, 90 k-points): from 3 s (1 step) to 35 s (7 steps) on 16 vCPUs (AMD EPYC), summing to 2.1 min."]}}